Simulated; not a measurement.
{"formula": "La3ZnAlS7", "space_group": "P6_3", "property": "point defect", "of": {"defect": "Al on Zn's site"}, "method": {"name": "r²SCAN supercell at one k-point, searched from several starting structures in PBEsol, corrected for its size, and set against HSE06's band edges", "program": "VASP 6.6.1, with our DFT code for the band edges and the permittivity, and pydefect 0.10.1 for the correction"}, "notes": ["Charges from +1 to −1 were calculated, in a supercell of 48 atoms whose images lie 10.3 Å apart. There, at one mean-value k-point, away from Γ, VASP relaxed eleven defect structures with PBEsol, and then, with r²SCAN, the best at each charge that the defect held. A relaxation stops, often at its first step in the second functional, once it is predicted to gain under 4 meV more in the first or 8 meV in the second, and that gain is counted. One that runs out of steps may have up to 50 meV left. The size correction (after Kumagai and Oba) uses a static permittivity of 14.9 to 16.4 by axis.", "The remaining notes are on the crystal's structure and ground state.", "The gap in r²SCAN is typically 20 to 30% too narrow, by our tests."], "caution": "Some of these results are doubtful; see the notes after them.", "structure": {"cell": {"a": 10.277, "c": 6.118}, "sites": [["La", "6c", 0.1377, 0.3752, 0], ["Zn", "2a", 0, 0, 0.0635], ["Al", "2b", "1/3", "2/3", 0.4189], ["S", "2b", "1/3", "2/3", 0.7827], ["S", "6c", 0.0927, 0.2486, 0.5334], ["S", "6c", 0.1037, 0.5831, 0.2723]], "relaxed_in": "r²SCAN", "starting_structure": "a calculated one from the Materials Project"}, "values": {"host_band_gap_eV": 3.31, "stable_charges": [1, 0, -1], "transition_levels": [{"charges": "+1/0", "above_valence_band_eV": 2.24, "below_conduction_band_eV": 1.07}, {"charges": "0/-1", "above_valence_band_eV": 2.61, "below_conduction_band_eV": 0.7}], "formation_energy_with_fermi_level_at_valence_band_top_eV": {"+1": -1.41, "0": 0.84, "-1": 3.45}, "formation_energy_with_fermi_level_in_mid_gap_eV": 0.25, "growth_for_these_energies": {"favours_the_defect": "most", "chemical_potentials_from_elements_at_0_K_eV": {"Al": -0.51, "Zn": 0.0}, "in_equilibrium_with": ["the phases into which the crystal would decompose, in its place", "elemental Zn", "solid La₂S₃ from the Materials Project", "solid ZnS from the Materials Project", "solid La₉Al₅S₂₁ from the Materials Project"]}, "opposite_growth": {"chemical_potentials_from_elements_at_0_K_eV": {"Al": -2.98, "Zn": -1.64}, "in_equilibrium_with": ["the phases into which the crystal would decompose, in its place", "solid La₂S₃ from the Materials Project", "solid ZnS from the Materials Project", "solid La₉Al₅S₂₁ from the Materials Project", "solid La₁₀S₁₉ from the Materials Project"], "adds_to_formation_energy_eV": 0.82}, "unpaired_electrons": {"+1": 0, "0": 1, "-1": 0}, "capture_of_a_carrier": {"charge_before": 0, "captures": "hole", "zero_phonon_line_eV": 2.24, "relaxation_energy_eV": 0.74, "mean_phonon_energy_meV": 31, "huang_rhys_factor": null, "classical_barrier_to_nonradiative_capture_eV": 0.75, "emission_peak_if_radiative_eV": 1.5, "emission_width_at_300_K_eV": 0.49}}, "ground_state": {"method": "r²SCAN", "program": "our DFT code", "energy_above_hull_meV_per_atom": 7, "magnetic_order": "none"}, "notes_on_the_results": {"notes": ["Aligned by the mean electrostatic potential, HSE06's valence-band top lies 0.37 eV below r²SCAN's, and its conduction-band bottom 0.20 eV above r²SCAN's, whose gap is 2.73 eV with the supercell's settings. Unless it is said below, a deep level stays put while those edges move, so its depth changes by that edge's shift.", "At a charge of +1, it has 4 S at 2.26 to 2.47 Å, where Zn had 3 S at 2.24 Å, and lies 0.8 Å off the site. At a charge of 0, with one unpaired electron and 51% of the atoms' spin on one Al and one Zn, it has 3 S at 2.26 Å and 1 Zn at 2.54 Å, where Zn had 3 S at 2.24 Å, and lies 0.4 Å off the site. At a charge of −1, it has 3 S at 2.31 Å and 1 Zn at 2.35 Å, where Zn had 3 S at 2.24 Å, and lies 0.4 Å off the site.", "These energies put the crystal 7 meV per atom above its competing phases of other formulas, which is within the functional's error, so it is taken as level with them, which narrows the chemical potentials' range or fixes them.", "At a charge of 0 the defect can capture a hole from the valence-band top, which frees 2.24 eV. The atoms then move, by 7.9 amu^½ Å in mass-weighted distance, and give 0.74 eV to phonons, so the emission peaks at 1.50 eV. Of that relaxation, 0.19 eV is the correction for the cell's size, mostly for the ions' polarisation beyond it. The motion and its forces are only those within the cell. By the forces that set off that motion, the phonons' mean energy is 31 meV, and so the Huang–Rhys factor is 24. That makes the band 0.36 eV wide at half its height in the cold, and 0.49 eV at 300 K. The two states' parabolas cross 0.75 eV up, which is the classical barrier to capture without light. Any error in HSE06's gap passes into these energies. Stiff modes rule the phonons' mean energy, and far softer ones the atoms' motion, so that Huang–Rhys factor can't be trusted. In our tests in GaN, this method's emission peaks were 0.15 to 0.9 eV too low.", "Much of the conduction-band bottom lies on La, whose 4f levels r²SCAN misplaces, so the defect's levels are less sure than usual.", "With the Fermi level less than 1.41 eV above the valence-band top its energy is below zero, so it would form until it had pushed the Fermi level back.", "Only the nearest neighbours are listed, so longer bonds may be left out. HSE06 often makes so wide a gap too narrow, by a few tenths of an eV or, in the widest, by over 2 eV, so levels may lie further from one edge or both than is given, and one just inside the true gap may be missed. The edges' error also passes into the formation energies of charged states, and of those with a shallow or localised carrier.", "The remaining notes are on the crystal's structure and ground state.", "The crystal's relaxation moved far from the starting structure."], "on_the_method": {"known_error": "This sort of defect wasn't checked systematically, but donors' levels deeper than 0.1 eV were 0.4 eV from measured ones on average, and anion vacancies' 0.6 eV; formation energies were 0.5 eV off for Schottky and Frenkel pairs, nearly all in halides, and a like calculation of neutral oxygen vacancies was 0.8 eV off."}}, "run_times": {"this_property": ["Our DFT code, r²SCAN single point (24 atoms, 36 k-points): 20 s on 4 vCPUs (AMD EPYC).", "Our DFT code, HSE06 single point with band energies (24 atoms, 36 k-points, bands at 4 k-points): 4.5 min on 32 vCPUs (AMD EPYC).", "Our DFT code, r²SCAN single point with band energies (24 atoms, 45 k-points, bands at 4 k-points): 27 s on 4 vCPUs (AMD EPYC).", "Our DFT code, r²SCAN DFPT Γ-point phonons, permittivity and Born charges with their ground state (24 atoms, 45 k-points, further k-points of its own for the field's response): 2.3 min on 16 vCPUs (AMD EPYC).", "pydefect, finite-size charge corrections, 11 runs: 2 to 4 s each on 4 vCPUs (AMD EPYC), summing to 34 s.", "Its runs, timed or not, include those on the perfect crystal, and any on an element, but not those behind its hull of competing phases."]}}